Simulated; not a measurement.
{"formula": "Cd2Si2AsP3", "space_group": "C2", "property": "second-order optical susceptibility", "method": {"name": "r²SCAN perturbation theory to third order, for the electrons at low frequency with the ions held", "program": "The DFT code, with our own scripts for the figures over directions", "known_error": "In our tests on 17 crystals with gaps over 1.5 eV in r²SCAN, a main entry was typically 15% from the one measured with infrared light and at worst 3 times it, in NaNO₂, and small entries were far rougher."}, "notes": ["The response has local fields but no excitons, and keeps r²SCAN's own gap, which is about 1.5 eV on its k-mesh, though a mesh can miss the band edges.", "d is half of χ⁽²⁾, in Voigt's notation with x along a, y along b and z normal to both. Symmetry, and Kleinman's at low frequency, gives the entries that aren't listed, and all change sign in the inverted crystal.", "A powder's d is Kurtz and Perry's root mean square over orientations, which ignores phase matching. The largest d is a size, without its sign.", "The remaining notes are on the crystal's structure and ground state.", "The gap in r²SCAN is typically 20 to 30% too narrow, by our tests."], "structure": {"cell": {"a": 12.007, "b": 5.73, "c": 5.77, "beta": 118.15}, "sites": [["Cd", "4c", 0.1289, 0, 0.8713], ["Si", "4c", 0.1271, 0.4871, 0.3822], ["As", "2a", 0, 0.7016, 0], ["P", "2b", 0, 0.2861, 0.5], ["P", "4c", 0.2497, 0.2394, 0.2969]], "relaxed_in": "r²SCAN", "starting_structure": "a calculated one from the Open Quantum Materials Database"}, "values": {"powder_d_pm_per_V": 72.3, "largest_d_with_pump_and_harmonic_polarised_alike_pm_per_V": 101, "light_polarised_for_that_d": "at θ = 39° from z and φ = 66° from x", "d_pm_per_V": {"d23": 70.9, "d16": -67.2, "d14": 50.4, "d22": 1.2}, "refractive_indices_for_light_polarised": {"at θ = 72° from z and φ = 0° from x": 3.135, "along b": 3.175, "at θ = 18° from z and φ = 180° from x": 3.183}, "miller_ratio_pm_per_V": 0.099}, "ground_state": {"method": "r²SCAN", "program": "dft", "energy_above_hull_meV_per_atom": 3, "magnetic_order": "none"}, "notes_on_the_results": {"notes": ["Miller's ratio is the powder's d over the cube of the mean linear susceptibility. The run bounds its own numerical error at 0.03 pm/V in an entry of d."]}, "run_times": {"this_property": ["r²SCAN DFPT Raman tensors and χ⁽²⁾ with their ground state (8 atoms, 4×4×4 k-mesh, 7×7×7 k-mesh for the density and further k-points of its own for the field's response): 5.8 min on 16 vCPUs (AMD EPYC)."]}}